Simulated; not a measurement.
{"formula": "Au2BiSb", "space_group": "R-3m", "property": "optical response and colour of a metal", "method": {"name": "r²SCAN+rVV10", "program": "dft", "known_error": "In our tests on 21 metals, its reflectance near 633 nm missed the measured one by 4 percentage points in the median, but by 19 to 28 in copper, TiN and AuAl₂, and in an earlier test by 38 in VN."}, "notes": ["The spectrum is that of independent particles, without local fields or spin–orbit coupling. The free electrons' damping isn't calculated, but taken as 0.1 eV. The transitions between bands are smeared by 0.1 eV, and their lifetimes, which would smooth peaks and dips, are left out.", "A reflectance is a flat surface's at normal incidence, and the colour is that of its mirror reflection in daylight. They and ε are means over polarisations. The film is free-standing and has that mean ε, and the sunlight is AM1.5G. The sphere is far smaller than the wavelength, and a value for a range is a mean over photon energy. The dip is the lowest clear local minimum from 390 to 750 nm, and its place is only rough.", "r²SCAN+rVV10 puts the filled d bands of Au too high, so any transitions from them begin too low, in a true metal by some tenths of an eV.", "The lowest plasmon is taken as the first energy at which ε₁ rises through zero with an ε₂ under 2, or under 5 if that zero is sharp. The strongest peak of energy loss can lie far higher. Over 8 eV ε₁ often grazes zero, so the plasmon can be many eV wide, and another zero could have counted. Its energy hasn't been tested against measurement."], "values": {"unscreened_plasma_energy_of_free_electrons_eV": 8.68, "least_unscreened_plasma_energy_over_polarisations_eV": 8.32, "polarisation_of_plasmon_and_onset": "none, as they are those of the mean ε", "lowest_plasmon_eV": 9.51, "interband_onset_eV": null, "reflectance_percent": {"450 nm": 84, "550 nm": 80, "633 nm": 76, "650 nm": 77}, "permittivity_at_633_nm": {"ε1": -22, "ε2": 25}, "dip_in_reflectance": {"wavelength_nm": 610, "reflectance_percent": 75}, "interband_ε2": {"0.5 eV": 127, "0.75 eV": 38, "1 eV": 25, "1.25 eV": 28, "1.5 eV": 27, "2 eV": 25, "3 eV": 6.6, "5 eV": 3.3}, "plasmonic_quality_−ε1/ε2_at_633_nm": 0.88, "colour_CIELAB": {"L*": 91, "a*": -2, "b*": -3, "C*": 4}, "sunlight_absorbed_by_an_opaque_piece_percent": 16, "daylight_through_a_10_nm_film_percent": 13, "width_of_hyperbolic_range_eV": 0.0, "absorption_of_a_small_sphere_in_water_um2_per_um3": {"400 to 700 nm": 6.7, "700 to 1350 nm": 2.0}, "mean_interband_ε2_from_800_to_2500_nm": 39}, "structure": {"cell": {"a": 4.079, "c": 19.885}, "sites": [["Au", "6c", 0, 0, 0.2446], ["Bi", "3a", 0, 0, 0], ["Sb", "3b", 0, 0, 0.5]], "relaxed_in": "r²SCAN+rVV10", "starting_structure": "a calculated one from the Alexandria database"}, "ground_state": {"method": "r²SCAN+rVV10", "program": "dft", "energy_above_hull_meV_per_atom": 31, "magnetic_order": "none"}, "notes_on_the_results": {"notes": ["The free electrons' plasma energy is 8.68 eV (8.8 across c and 8.3 along c). With the transitions between bands, the lowest plasmon lies at 9.51 eV, where the mean ε₁ rises through zero and ε₂, with the free electrons' part, is 1.4.", "Up to 8 eV, the mean ε₂ of the transitions between bands has a local peak of 3.4 at 4.8 eV. It is already over 1 at 0.3 eV, the lowest energy that is looked at, so no onset is given. A clear window, in which it stays under 1 just above the plasmon, is looked for only where the plasmon lies under 5 eV.", "The absorption of a small sphere of it in water has no strong, clear peak between 0.5 and 5 eV, but rises to 161 μm² per μm³ by 5 eV. The sphere's plasmon needs ε₁ near −3.5 and a small ε₂."]}, "run_times": {"this_property": ["r²SCAN+rVV10 single point with independent-particle optics (4 atoms, 784 k-points, 64 bands, k·p interpolation between the k-points): 32 s on 4 vCPUs (AMD EPYC)."]}}